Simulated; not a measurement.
{"formula": "RbLaMgSe3", "space_group": "Cmcm", "property": "refractive index and optical absorption", "method": {"name": "r²SCAN+rVV10 by independent particles, moved to HSE06's gap, without excitons, local fields, phonons or spin–orbit coupling", "program": "dft", "known_error": "In our tests on 54 crystals with direct gaps over 1.2 eV, it missed the refractive index measured below the gap by 3% on average, while Abbe numbers were about a quarter too high, and absorption near the edge was often only half the measured."}, "notes": ["r²SCAN+rVV10 misplaces the f levels of La, so the transitions from or to them are unreliable.", "The onsets share the error of HSE06's gap. In our tests on 150 semiconductors to which it gave 1 to 4 eV, HSE06 missed the measured gap by 0.3 eV on average, and was up to about 1 eV too narrow in ionic ones.", "Coordinates of k are in the reciprocal axes of the conventional cell.", "The remaining notes are on the crystal's structure and ground state.", "The gap in r²SCAN+rVV10 is typically 20 to 30% too narrow, by our tests."], "caution": "Some of these results are doubtful; see the notes after them.", "structure": {"cell": {"a": 4.402, "b": 14.842, "c": 11.677}, "sites": [["Rb", "4c", 0, 0.2566, 0.25], ["La", "4a", 0, 0, 0], ["Mg", "4c", 0, 0.5372, 0.25], ["Se", "4c", 0, 0.9393, 0.25], ["Se", "8f", 0, 0.3724, 0.5665]], "relaxed_in": "r²SCAN+rVV10", "starting_structure": "a calculated one from the Alexandria database"}, "values": {"refractive_index_at_long_wavelengths": 2.18, "electronic_permittivity": 4.75, "refractive_index_at_589_nm": 2.3, "refractive_index_at_589_nm_by_polarisation": {"along a": 2.36, "along b": 2.21, "along c": 2.32}, "birefringence_at_long_wavelengths": 0.115, "birefringence_at_589_nm": 0.142, "abbe_number": 13, "onset_of_direct_absorption_at_1_per_μm_eV": 3.51, "onset_above_band_gap_eV": 0.16, "onset_of_direct_absorption_at_10_per_μm_eV": 3.85, "direct_absorption_at_589_nm_per_μm": 0, "efficiency_of_an_ideal_solar_cell_0.5_μm_thick_by_direct_absorption_percent": 1.2}, "ground_state": {"method": "r²SCAN+rVV10", "program": "dft", "energy_above_hull_meV_per_atom": 49, "magnetic_order": "none"}, "notes_on_the_results": {"notes": ["Every transition is moved up by 0.44 eV, which makes the least direct gap 3.47 eV, as in HSE06. The band gap in HSE06 is 3.36 eV, and without phonons nothing is absorbed between the two.", "The transition across r²SCAN+rVV10's least direct gap, at the zone-boundary point k = (0, 1, 0), is allowed: its Kane energy 2|p|²/m is 1.49 eV, as a mean over polarisations (3.7 along a, 0.00 along b and 0.78 along c). That is summed over the 3 transitions within about 0.03 eV of the lowest.", "Some polarisation reaches 1 per μm at 3.49 eV, and at 3.74 eV all of them do, a spread of 0.24 eV. By axis, it is first reached at 3.49 eV along a, 3.74 eV along b and 3.54 eV along c.", "Up to 10 eV, the mean ε₂, smoothed by 0.1 eV, has peaks of 6.2 at 4.5 eV, 6.5 at 5.2 eV and 7.6 at 6.7 eV.", "Spin–orbit coupling, which is left out, narrows the least direct gap by 0.13 eV, and may move the onsets by as much."]}, "run_times": {"this_property": ["HSE06 single point with band energies (12 atoms, 24 k-points, bands at 5 k-points): 45 s on 16 vCPUs (Intel Xeon).", "r²SCAN+rVV10 single point with independent-particle optics (12 atoms, 81 k-points, 169 bands, k·p interpolation between the k-points): 2.9 min on 4 vCPUs (Intel Xeon).", "r²SCAN+rVV10 single point with independent-particle optics (12 atoms, 81 k-points, 1 k-point for the optics, 52 empty bands): 74 s on 4 vCPUs (Intel Xeon).", "Together these used 28 vCPU-minutes."]}}